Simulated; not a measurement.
{"formula": "BiScO3", "space_group": "R3c", "property": "point defect", "of": {"defect": "interstitial O"}, "method": {"name": "r²SCAN supercell at one k-point, searched from several starting structures in PBEsol, corrected for its size, and set against HSE06's band edges", "program": "VASP 6.6.1, with our DFT code for the band edges and the permittivity, and pydefect 0.10.1 for the correction"}, "notes": ["Charges from +2 to −2 were calculated, in a supercell of 60 atoms whose images lie 10.0 Å apart. There, at one mean-value k-point, away from Γ, VASP relaxed 16 defect structures with PBEsol, and then, with r²SCAN, the best at each charge that the defect held. A relaxation stops, often at its first step in the second functional, once it is predicted to gain under 4 meV more in the first or 8 meV in the second, and that gain is counted. One that runs out of steps may have up to 50 meV left. The size correction (after Kumagai and Oba) uses a static permittivity of 26 to 40 by axis.", "Each charge's spin was chosen at a k-point that splits degenerate levels, and in PBEsol unless another came close there, so a higher one may be the true one. Only its likeliest places were calculated, so a lower one may have been missed. Only the nearest neighbours are listed, so longer bonds may be left out. In such a compound of Bi, HSE06's gap may be too wide as well as too narrow, and the levels' depths err with it. The edges' error also passes into the formation energies of charged states, and of those with a shallow or localised carrier.", "The remaining notes are on the crystal's structure and ground state.", "With spin–orbit coupling a gap in r²SCAN is usually too narrow, so it needn't be nearer the real one than the gap without."], "caution": "Some of these results are doubtful; see the notes after them.", "values": {"host_band_gap_eV": 4.29, "stable_charges": [0, -2], "further_charges_may_be_stable": true, "transition_levels": [{"charges": "0/-2", "above_valence_band_eV": 1.55, "below_conduction_band_eV": 2.73}], "formation_energy_with_fermi_level_at_valence_band_top_eV": {"0": 2.19, "-1": 4.08, "-2": 5.3}, "formation_energy_with_fermi_level_in_mid_gap_eV": 1.02, "growth_for_these_energies": {"favours_the_defect": "most", "chemical_potentials_from_elements_at_0_K_eV": {"O": -1.1}, "in_equilibrium_with": ["the phases into which the crystal would decompose, in its place", "O₂ gas at 1000 K and 1 bar"]}, "opposite_growth": {"chemical_potentials_from_elements_at_0_K_eV": {"O": -2.14}, "in_equilibrium_with": ["the phases into which the crystal would decompose, in its place", "elemental Bi", "solid Bi₂O₃ from the Materials Project"], "adds_to_formation_energy_eV": 1.04}, "capture_of_a_carrier": {"charge_before": 0, "captures": "electron", "zero_phonon_line_eV": 2.4, "relaxation_energy_eV": 2.72, "mean_phonon_energy_meV": null, "huang_rhys_factor": null, "classical_barrier_to_nonradiative_capture_eV": null, "emission_peak_if_radiative_eV": null, "emission_width_at_300_K_eV": null}}, "structure": {"cell": {"a": 5.756, "c": 14.423}, "sites": [["Bi", "6a", 0, 0, 0], ["Sc", "6a", 0, 0, 0.2148], ["O", "18b", 0.1013, 0.359, 0.2772]], "relaxed_in": "r²SCAN", "starting_structure": "a calculated one from the Materials Project"}, "ground_state": {"method": "r²SCAN", "program": "our DFT code", "energy_above_hull_meV_per_atom": 27, "magnetic_order": "none"}, "notes_on_the_results": {"notes": ["Aligned by the mean electrostatic potential, HSE06's valence-band top lies 0.51 eV below r²SCAN's, and its conduction-band bottom 0.20 eV above r²SCAN's, whose gap is 3.58 eV with the supercell's settings. These values leave out spin–orbit coupling, which narrows the ground state's gap by 0.46 eV. Unless it is said below, a deep level stays put while those edges move, so its depth changes by that edge's shift.", "The level (0/−2) takes more than one electron at once (negative U), and there the charge −1 lies 0.33 eV higher.", "At a charge of −2, it has 2 Sc at 2.13 to 2.21 Å, 2 Bi at 2.23 to 2.35 Å and 3 O at 2.41 to 2.48 Å, and 2 O atoms have moved 0.7 to 0.8 Å away from it. At a charge of 0, it has 1 O at 1.49 Å. At a charge of +2, it has 1 O at 1.46 Å.", "These energies put the crystal 27 meV per atom above its competing phases of other formulas, which is within the functional's error, so it is taken as level with them, which narrows the chemical potentials' range or fixes them. From its element at 0 K, whatever else that would form, it costs 1.10 eV less.", "At a charge of 0 the defect can capture an electron from the conduction-band bottom, which frees 2.40 eV. The atoms then rearrange, by 14.3 amu^½ Å in mass-weighted distance, and give 2.72 eV to phonons, which is more than that, so it gives off no light. Of that relaxation, 0.22 eV is the correction for the cell's size, mostly for the ions' polarisation beyond it. The motion and its forces are only those within the cell. An atom moves by 1.5 Å or more, so that distance is too long if a like site lies nearer. By the forces that set off that motion, the phonons' mean energy is 22 meV, and so the Huang–Rhys factor is 124. The two states' parabolas cross 0.01 eV up, which is the classical barrier to capture without light. Any error in HSE06's gap passes into these energies. This capture is at the level (0/−1), 1.89 eV above the valence-band top and 2.40 eV below the conduction-band bottom. That isn't among the levels above, since the state at a charge of −1 misses being stable by 0.33 eV where it comes nearest. In that state, with one unpaired electron and 84% of the atoms' spin on two O, it has 2 O at 2.08 to 2.50 Å, 2 Sc at 2.18 to 2.20 Å and 2 Bi at 2.43 to 2.49 Å, and 2 O atoms have moved 0.6 to 0.7 Å away from it. One pair of parabolas doesn't describe so long a move, so the phonons' energy, the Huang–Rhys factor and the barrier can't be trusted. The electron is taken from its band's edge, though by this method it first traps itself in this crystal, by 0.46 eV, which would lower the zero-phonon line by as much. In our tests in GaN, this method's emission peaks were 0.15 to 0.9 eV too low.", "At a charge of +2, but for the move of the valence-band top to HSE06's, holes are bound hardly more deeply than in the perfect crystal, if at all, and may lie on the host. So that charge isn't counted. Whether a charge more positive than 0 is stable isn't known, since that turns on an energy that this method can't give.", "These numbers aren't settled, and are only for information. With the Fermi level at the valence-band top, the formation energy came out at 0.38 eV at a charge of +2 and 1.90 eV at +1. Counted from the valence-band top, the runs put the level (+2/0) at 0.91 eV.", "O₂ is taken as no richer than at 1000 K and 1 bar, and all else is at 0 K. With the Fermi level less than 1.64 eV below the conduction-band bottom its energy is below zero, so it would form until it had pushed the Fermi level back.", "Another form of this crystal is 2 meV per atom lower, so this one may be unstable to a distortion that this supercell can't hold.", "The remaining notes are on the crystal's structure and ground state.", "Without spin–orbit coupling, a wide gap in r²SCAN of an oxide of Bi is typically within about 10% of the measured edge of absorption."], "on_the_method": {"known_error": "This sort of defect wasn't checked systematically, but donors' levels deeper than 0.1 eV were 0.4 eV from measured ones on average, and anion vacancies' 0.6 eV; formation energies were 0.5 eV off for Schottky and Frenkel pairs, nearly all in halides, and a like calculation of neutral oxygen vacancies was 0.8 eV off."}}, "run_times": {"this_property": ["Our DFT code, r²SCAN single point (10 atoms, 4×4×4 k-mesh): 10 s on 4 vCPUs (Intel Xeon).", "Our DFT code, HSE06 single point with band energies (10 atoms, 50 k-points, bands at 4 k-points): 23 s on 16 vCPUs (AMD EPYC).", "Our DFT code, r²SCAN single point with band energies (10 atoms, 5×5×5 k-mesh, bands at 4 k-points): 6 s on 4 vCPUs (AMD EPYC 9R45).", "Our DFT code, r²SCAN DFPT Γ-point phonons, permittivity and Born charges with their ground state (10 atoms, 4×4×4 k-mesh, further k-points of its own for the field's response): 18 s on 16 vCPUs (AMD EPYC).", "pydefect, finite-size charge corrections, 23 runs: 2 to 3 s each on 4 vCPUs, summing to 47 s.", "Its runs, timed or not, include those on the perfect crystal, and any on an element, but not those behind its hull of competing phases."]}}